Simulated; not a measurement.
{"material": "amorphous Si₆₆Ca₃₄ oxynitride with 52% N", "family": "silicate glasses and oxynitrides", "design": {"base": "Si", "second": "Ca", "second_percent": 34, "third": null, "third_percent": 0, "fourth": null, "fourth_percent": 0, "nitrogen": 52}, "nominal_atomic_percent": {"Ca": 14.67, "N": 29.56, "O": 27.29, "Si": 28.48}, "method": "One cell of this glass, which learned potentials quenched from the melt and DFT then relaxed. One cell's values scatter about the glass's. Springs kept the hot anions from pairing. So fast a quench leaves more disorder than a real glass has, and the composition may really crystallise or unmix. VASP then calculated the cells in r²SCAN+rVV10 at one k-point, without spin. A cell counts as relaxed if no force is over 0.15 eV/Å. A learned potential proposes how the ions follow a strain or a field, and directions in which it slides are pinned. That can leave one cell's modulus a fifth too high. The moduli are Voigt's averages, an upper bound. Neighbours are counted within 1.32 times the cation's usual distance to its three nearest anions, and their means are over the cations. The mean bond length averages each kind of bond's median. The formation energy is from the elements' crystals and molecules, whose runs had their own cutoff and k-meshes, with no correction. The electrons' responses are plain r²SCAN's. The spectrum is of independent electrons on a finer mesh, with the empty bands raised by HSE06's shift. Tauc's line is fitted where α is 30,000 to 200,000 per cm, and no gap is given where it ends well below the cells' lowest transitions. The index is at 633 nm, from ε∞ in a finite field, with that spectrum's dispersion.", "check_against_measurements": {"summary": "Against measurements on dense films and bulk glasses of oxides and oxynitrides, this method's mean error, and its root-mean-square error in a change, were: density 1% low and 5% (45 cases); Young's modulus 18% low and 21% (29 cases); index 1% high and 3% (34 cases); dielectric constant κ 3% low and 37% (76 cases); Tauc gap 13% low and 23% (31 cases, and 1 with no value). Over amorphous materials of all sorts, they were 1% high and 2% for 50 bond lengths, and 1% high and 13% for 53 coordination numbers. No formation energy or thermal conductivity was compared.", "properties": {"density": {"bar": "met", "least_change_taken_as_resolved": "12%"}, "Young's modulus": {"bar": "missed, with an error in a change of 21% (23% among films), against a bar of 11% and 64% for predicting no change", "least_change_taken_as_resolved": "26%"}, "refractive index": {"bar": "missed, with an error in a change of 4.1% among films, against a bar of 3.5% and 19% for predicting no change", "least_change_taken_as_resolved": "7%"}, "dielectric constant κ": {"bar": "missed, with an error in a change of 37% (45% among films), against a bar of 15% and 90% for predicting no change", "least_change_taken_as_resolved": "45%"}, "Tauc gap": {"bar": "missed, with an error in a change of 23%, against a bar of 9% and 39% for predicting no change", "least_change_taken_as_resolved": "26%"}, "mean bond length": {"bar": "missed, with an error in a change of 2.7% among films, against a bar of 2% and 22% for predicting no change", "least_change_taken_as_resolved": "4%"}, "mean coordination number": {"bar": "missed, with an error in a change of 13% (15% among films), against a bar of 10% and 69% for predicting no change", "least_change_taken_as_resolved": "17%"}}}, "atoms_in_the_cell": {"Ca": 15, "N": 30, "O": 28, "Si": 29}, "density_g_per_cm3": 2.913, "youngs_modulus_gpa": 128.052, "mean_coordination": 4.682, "mean_bond_length_angstrom": 2.025, "formation_energy_ev_per_atom": -2.137, "static_dielectric_constant": 11.02, "refractive_index": 1.851, "tauc_gap_ev": 4.793, "bulk_modulus_gpa": 76.112, "shear_modulus_gpa": 52.498, "electronic_dielectric_constant": 3.339, "hse06_gap_between_levels_at_gamma_ev": 4.043, "failures": [], "structure_from_the_learned_potential": {"cubic_cell_side_angstrom": 10.943, "positions_angstrom": {"Ca": [[2.466, 2.808, 1.505], [1.539, 7.225, 3.404], [2.668, 10.47, 4.856], [8.357, 6.291, 3.39], [8.943, 10.158, 6.87], [10.388, 3.879, 0.4], [5.894, 0.242, 7.049], [5.44, 4.468, 0.801], [7.044, 9.781, 10.155], [0.387, 0.65, 2.98], [8.232, 1.442, 1.167], [5.524, 4.054, 7.103], [2.71, 3.632, 9.203], [0.963, 8.826, 8.138], [5.243, 0.693, 1.848]], "N": [[3.536, 10.488, 6.988], [9.776, 5.598, 6.33], [3.263, 5.106, 7.457], [4.543, 1.83, 8.292], [2.506, 7.507, 1.099], [3.741, 5.698, 10.06], [6.415, 7.726, 3.721], [2.882, 3.715, 5.084], [5.72, 3.571, 4.727], [10.394, 0.6, 7.97], [7.612, 7.716, 6.681], [0.964, 6.839, 10.17], [1.152, 1.043, 0.296], [3.249, 10.567, 9.477], [3.115, 7.885, 8.224], [6.848, 6.327, 1.357], [10.022, 2.48, 2.196], [7.94, 8.671, 1.138], [0.942, 9.564, 10.577], [4.056, 5.912, 4.719], [3.171, 10.311, 1.412], [9.863, 7.591, 8.411], [7.137, 10.197, 5.313], [3.618, 8.448, 3.495], [0.049, 3.585, 4.574], [1.109, 1.293, 5.683], [8.175, 1.922, 4.426], [5.684, 9.129, 8.363], [10.254, 8.435, 5.957], [8.947, 2.479, 9.905]], "O": [[6.247, 3.185, 9.408], [7.294, 0.024, 2.712], [1.394, 5.928, 5.486], [5.24, 8.63, 1.3], [2.202, 1.812, 3.446], [10.535, 6.088, 3.695], [9.399, 6.427, 10.901], [10.769, 3.171, 7.31], [7.768, 0.411, 8.397], [9.398, 10.928, 10.331], [4.166, 2.556, 10.925], [0.836, 9.416, 3.926], [10.371, 4.957, 9.01], [5.482, 6.336, 7.994], [7.258, 7.344, 9.566], [6.102, 0.844, 10.708], [8.328, 4.166, 3.7], [10.775, 7.962, 1.498], [10.09, 10.378, 1.583], [9.586, 10.717, 4.474], [8.162, 4.079, 7.863], [5.159, 8.237, 5.751], [1.679, 4.634, 0.469], [7.66, 4.814, 10.44], [4.017, 4.151, 2.514], [6.566, 2.728, 2.221], [9.285, 8.502, 3.403], [1.892, 1.746, 8.162]], "Si": [[9.152, 1.029, 9.03], [7.745, 6.425, 10.862], [2.338, 10.682, 10.926], [5.229, 1.927, 9.842], [9.424, 8.875, 1.812], [1.589, 2.625, 4.752], [9.55, 2.976, 3.708], [10.887, 5.253, 5.012], [7.822, 3.577, 9.412], [6.599, 7.923, 1.918], [3.226, 0.754, 8.161], [9.377, 7.282, 6.83], [4.273, 4.233, 4.098], [3.964, 9.32, 8.265], [0.501, 1.64, 7.203], [2.365, 6.06, 10.927], [4.698, 7.478, 4.345], [6.723, 8.561, 5.31], [3.642, 8.734, 1.819], [10.298, 9.197, 4.508], [10.36, 6.522, 9.554], [7.959, 0.222, 4.167], [9.774, 4.403, 7.565], [2.855, 5.254, 5.853], [6.471, 7.642, 8.1], [3.82, 6.375, 8.472], [10.857, 10.838, 0.141], [7.001, 3.074, 3.771], [1.024, 8.075, 0.389]]}}, "structure_relaxed_by_dft": {"cubic_cell_side_angstrom": 10.919, "positions_angstrom": {"Ca": [[2.439, 2.819, 1.52], [1.525, 7.216, 3.37], [2.696, 10.45, 4.813], [8.329, 6.283, 3.437], [8.919, 10.123, 6.869], [10.34, 3.9, 0.415], [5.877, 0.267, 7.034], [5.432, 4.458, 0.788], [7.023, 9.764, 10.146], [0.424, 0.631, 2.952], [8.211, 1.416, 1.168], [5.492, 4.042, 7.09], [2.676, 3.621, 9.201], [0.972, 8.8, 8.126], [5.202, 0.726, 1.848]], "N": [[3.539, 10.475, 6.967], [9.75, 5.577, 6.3], [3.234, 5.093, 7.462], [4.511, 1.856, 8.279], [2.516, 7.5, 1.079], [3.748, 5.666, 10.047], [6.397, 7.732, 3.725], [2.89, 3.704, 5.079], [5.717, 3.538, 4.714], [10.378, 0.57, 7.974], [7.593, 7.702, 6.673], [0.974, 6.819, 10.129], [1.148, 1.049, 0.293], [3.24, 10.557, 9.448], [3.111, 7.871, 8.227], [6.828, 6.305, 1.378], [10.035, 2.45, 2.178], [7.93, 8.627, 1.12], [0.935, 9.548, 10.544], [4.082, 5.89, 4.741], [3.15, 10.294, 1.416], [9.852, 7.574, 8.389], [7.122, 10.186, 5.32], [3.606, 8.42, 3.484], [0.073, 3.573, 4.55], [1.106, 1.267, 5.661], [8.172, 1.917, 4.39], [5.681, 9.116, 8.349], [10.243, 8.419, 5.95], [8.931, 2.482, 9.892]], "O": [[6.219, 3.19, 9.422], [7.245, 0.011, 2.711], [1.403, 5.928, 5.456], [5.236, 8.618, 1.299], [2.247, 1.777, 3.448], [10.51, 6.08, 3.675], [9.397, 6.404, 10.883], [10.7, 3.134, 7.267], [7.738, 0.441, 8.367], [9.348, 10.906, 10.318], [4.134, 2.522, 0.008], [0.846, 9.392, 3.906], [10.352, 4.932, 8.973], [5.469, 6.317, 7.976], [7.255, 7.334, 9.55], [6.08, 0.837, 10.687], [8.325, 4.157, 3.646], [10.768, 7.942, 1.496], [10.064, 10.352, 1.581], [9.568, 10.691, 4.458], [8.117, 4.072, 7.844], [5.127, 8.244, 5.746], [1.664, 4.626, 0.47], [7.652, 4.818, 10.429], [4.007, 4.168, 2.508], [6.553, 2.723, 2.192], [9.26, 8.482, 3.398], [1.87, 1.754, 8.134]], "Si": [[9.129, 1.034, 9.013], [7.738, 6.431, 10.865], [2.329, 10.67, 10.899], [5.202, 1.924, 9.829], [9.41, 8.843, 1.804], [1.607, 2.602, 4.748], [9.549, 2.959, 3.684], [10.871, 5.237, 4.99], [7.796, 3.581, 9.404], [6.588, 7.903, 1.926], [3.203, 0.763, 8.13], [9.358, 7.262, 6.811], [4.275, 4.221, 4.094], [3.963, 9.305, 8.25], [0.483, 1.618, 7.178], [2.369, 6.047, 10.905], [4.686, 7.465, 4.345], [6.701, 8.551, 5.312], [3.637, 8.722, 1.811], [10.284, 9.176, 4.498], [10.344, 6.496, 9.527], [7.939, 0.22, 4.159], [9.734, 4.383, 7.531], [2.854, 5.243, 5.852], [6.462, 7.624, 8.087], [3.813, 6.358, 8.466], [10.826, 10.821, 0.13], [6.999, 3.064, 3.745], [1.03, 8.055, 0.372]]}}, "run_times": ["melt and quench on the learned potential PET-MAD-S 1.6 (with VASP's single points, to correct its pressure), 6 runs (100 to 102 atoms): 3,971 to 7,494 s each on 4 vCPUs (AMD EPYC, Intel Xeon).", "r²SCAN+rVV10 relaxation in VASP, 6 runs (100 to 102 atoms): 260 to 2,015 s each on 16 vCPUs (AMD EPYC, Intel Xeon).", "r²SCAN response to a field in VASP, 4 runs (100 to 102 atoms): 1,650 to 2,197 s each on 16 vCPUs (AMD EPYC).", "r²SCAN+rVV10 force constants in VASP, 4 runs (100 to 102 atoms): 516 to 923 s each on 16 vCPUs (AMD EPYC, Intel Xeon).", "r²SCAN+rVV10 elastic constants in VASP, 6 runs (100 to 102 atoms): 835 to 1,345 s each on 16 vCPUs (AMD EPYC, Intel Xeon).", "HSE06 levels in VASP, 4 runs (100 to 102 atoms): 132 to 231 s each on 16 vCPUs (AMD EPYC, Intel Xeon).", "r²SCAN optical spectrum in VASP, 4 runs (100 to 102 atoms): 551 to 714 s each on 16 vCPUs (AMD EPYC, Intel Xeon).", "r²SCAN response to a field in VASP (again, by damped steps, as the Born charges had missed their sum rule) (102 atoms): 3,005 s on 16 vCPUs (AMD EPYC)."]}